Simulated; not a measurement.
{"formula": "Y2WO6", "space_group": "P2_12_12_1", "property": "point defect", "of": {"defect": "Y vacancy", "site": ["Y", "4a", 0.0196, 0.103, 0.4656]}, "method": {"name": "HSE06 supercell at one k-point, with the atoms held where r²SCAN left them after a search in PBEsol, and corrected for its size", "program": "VASP 6.6.1, with our DFT code for the band gap and the permittivities, and pydefect 0.10.1 for the correction", "known_error": "This sort of defect wasn't checked systematically, but donors' levels deeper than 0.1 eV were 0.3 eV from measured ones on average, and anion vacancies' 0.5 eV; it binds localised holes less deeply than our study in r²SCAN, by up to 2 eV in the widest gaps."}, "notes": ["Only the nearest neighbours are listed, so longer bonds may be left out.", "In such a compound of W, HSE06's gap may be too wide as well as too narrow, and the levels' depths err with it.", "The remaining notes are on the crystal's structure and ground state.", "A real form can lie above another if it is made at high pressure or temperature. DFT can also misrank two forms, as r²SCAN puts rutile above anatase, and hcp Co above bcc.", "In a wide-gap oxide of Ti, V, Nb, Ta, Mo or W, the gap in r²SCAN is typically 0 to 15% below the measured edge of absorption, by our tests."], "caution": "Some of these results are doubtful; see the notes after them.", "structure": {"cell": {"a": 5.22, "b": 9.049, "c": 9.905}, "sites": [["Y", "4a", 0.0196, 0.103, 0.4656], ["Y", "4a", 0.0369, 0.2195, 0.8719], ["W", "4a", 0.0392, 0.495, 0.3471], ["O", "4a", 0.0827, 0.8439, 0.0307], ["O", "4a", 0.1749, 0.9528, 0.2965], ["O", "4a", 0.1831, 0.6374, 0.8194], ["O", "4a", 0.1932, 0.6392, 0.2365], ["O", "4a", 0.2307, 0.1129, 0.0679], ["O", "4a", 0.2525, 0.4102, 0.9936]], "relaxed_in": "r²SCAN", "starting_structure": "a measured one from the Crystallography Open Database"}, "values": {"host_band_gap_eV": 4.99, "stable_charges": null, "transition_levels": [{"charges": "+3/+2", "above_valence_band_eV": null, "below_conduction_band_eV": null}, {"charges": "+2/-2", "above_valence_band_eV": null, "below_conduction_band_eV": null}, {"charges": "-2/-3", "above_valence_band_eV": 1.9, "below_conduction_band_eV": 3.08}]}, "ground_state": {"method": "r²SCAN", "program": "our DFT code", "energy_above_hull_meV_per_atom": 16, "magnetic_order": "none"}, "notes_on_the_results": {"notes": ["Charges from +3 to −3 were calculated, in a supercell of 72 atoms whose images lie 10.4 Å apart. There, at one mean-value k-point, away from Γ, VASP relaxed 72 defect structures with PBEsol, and then, with r²SCAN, the best at each charge that the defect held. A relaxation stops, often at its first step in the second functional, once it is predicted to gain under 4 meV more in the first or 8 meV in the second, and that gain is counted. One that runs out of steps may have up to 50 meV left. The size correction (after Kumagai and Oba) uses a static permittivity of 16.9 to 19.6 by axis. Of two sites it is on the one that is lowest at a charge of −3, by 0.05 eV in PBEsol. Its other charges were started only there, and on another site its levels may differ.", "VASP then ran HSE06 on six of the defect's structures and on the perfect cell, with the atoms held. Those are the states that were stable in r²SCAN or might become so, and the hybrid hasn't tested any other charge. The valence-band top is the perfect cell's highest level, moved by r²SCAN's step from its k-point to the true top, and the gap of 5.0 eV is HSE06's by our DFT code. These values leave out spin–orbit coupling, which narrows the ground state's gap by 0.08 eV.", "As the Fermi level rises through the gap, the defect's charge seems to go from +3 to +2, then −2, then −3. (+3/+2) isn't settled, and came out 0.06 eV above the valence-band top and 4.92 eV below the conduction-band bottom. (+2/−2) isn't settled: at a charge of +1, a further electron may well be held like the one before it, but this method can't show by how much. The charge of +2 may not be stable at all, since the state at a charge of 0 may lie lower. The charge of −2 may not be stable at all, since the state at a charge of +1 may lie lower. (−2/−3) lies 1.90 eV above the valence-band top and 3.08 eV below the conduction-band bottom.", "Counting from the valence-band top, the study from r²SCAN's energies, in the same gap, has (+3/+2) at 0.55 eV; (+2/−2) unsettled at 1.62 eV; (−2/−3) at 2.11 eV. That study's energy at a charge of −2 isn't plain r²SCAN's, whose self-interaction tends to spread a carrier. The trapped hole's energy is taken from its orbital, as calculated in the same structure without that carrier. Not all of that study's levels are settled.", "At a charge of −3, its 7 nearest O (at first 2.23 to 2.56 Å away) move by up to 0.3 Å outwards. At a charge of −2, with one unpaired electron and 88% of the atoms' spin on two O, its 7 nearest O (at first 2.23 to 2.56 Å away) move by up to 0.5 Å outwards. At a charge of +2, with one unpaired electron and 86% of the atoms' spin on two O, one O atom nearby moves 2.5 Å, into the empty site, and then has 2 O at 1.31 to 1.41 Å. At a charge of +3, one O atom nearby moves 2.7 Å, into the empty site, and then has 2 O at 1.27 to 1.36 Å.", "At a charge of +3, HSE06 leaves a force of 1.7 eV/Å, net of any in the perfect cell, on an atom, so that state might gain up to some tenths of an eV by relaxing. With self-interaction taken out, the study in r²SCAN traps a hole 2.11 eV from the valence-band top, at a charge of −2. Methods can differ by half an eV or more on such a carrier, even on one structure.", "At a charge of −1 or above, the vacancy's holes can bond the anions around it in many ways. So further starting structures brought those anions together, or moved one towards the empty site. The most promising new structures, if any, were also relaxed in r²SCAN, and count where it finds them clearly lower. A still lower one isn't ruled out. That near the valence-band top, and at so high a charge, (+3/+2) may not lie in the gap at all, given the error of the correction for the cell's size.", "These further numbers aren't settled. By HSE06's own states, at +3, +2, −1, −2 and −3, (+2/−2) lies 1.77 eV above the valence-band top.", "The remaining notes are on the crystal's structure and ground state.", "The crystal lies 16 meV per atom above another structure of this formula, one from the Materials Project in space group P2/c."]}, "run_times": {"this_property": ["Our DFT code, r²SCAN single point (36 atoms, 24 k-points): 27 s on 4 vCPUs (AMD EPYC).", "Our DFT code, HSE06 single point with band energies (36 atoms, 12 k-points, bands at 3 k-points): 3.7 min on 16 vCPUs (AMD EPYC).", "Our DFT code, r²SCAN single point with band energies (36 atoms, 54 k-points, bands at 4 k-points): 15 s on 16 vCPUs (AMD EPYC).", "Our DFT code, r²SCAN DFPT Γ-point phonons, permittivity and Born charges with their ground state (36 atoms, 24 k-points, further k-points of its own for the field's response): 2.8 min on 16 vCPUs (AMD EPYC).", "pydefect, finite-size charge corrections, 94 runs: 2 to 6 s each on 4 vCPUs, summing to 3.9 min.", "Its runs, timed or not, include those on the perfect crystal, and the semilocal search for the defect's structures."]}}